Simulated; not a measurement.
{"material": "amorphous In₅₈Ga₂₄Mg₁₈ oxide", "nominal_atomic_percent": {"Ga": 9.96, "In": 24.07, "Mg": 7.47, "O": 58.51}, "how_its_cells_were_made": "The learned potential PET-MAD-S 1.6 cooled 6 melts of about 100 atoms (starting temperature 3200 to 4100 K) at 71 to 680 K/ps, with its pressure corrected to DFT's, to 45% of their starting temperature, and then to 300 K in a few ps. VASP, in r²SCAN+rVV10 without spin, then relaxed each glass's atoms and volume at 0 K. Springs kept the hot anions from pairing. So fast a quench leaves more disorder than a real glass has, and the composition may really crystallise or unmix.", "cells": 6, "density": {"method": "The volume that VASP's r²SCAN+rVV10 gave after the learned potential's quench.", "known_error": "It was 4% from the measured density (root mean square) in 45 oxide glasses and dense films.", "g_per_cm3": 6.04}, "thermal_conductivity": {"method": "Calculated by the harmonic theory of Allen and Feldman, in r²SCAN+rVV10 without spin, by our plane-wave PAW DFT code. That relaxed each cell's atoms again at its volume, to 0.003 eV/Å, and found its force constants by perturbation theory, at 500 eV and Γ. They were interpolated to 4×4×4 wavevectors, with the long-ranged forces of the Born charges. A mode's diffusivity sums its couplings to the others by the heat flux, and we gave that sum's delta function a Gaussian's standard deviation of 1.1 meV, which is four spacings of the lower half of the modes. The modes have Bose–Einstein statistics, and the structure is frozen at every temperature. Anharmonicity, the long free paths of sound waves, any electrons' heat and a film's interfaces are left out.", "known_error": "It usually reads low, and it failed its check on films. For about 55 bulk oxide glasses at room temperature, it gave a median 0.8 of the measured value, and 0.65 to 1.1 for eight in ten. About a quarter of those were measured as diffusivities, which we multiplied by our own heat capacities. For 19 oxide and nitride films the median was 0.8 too, but that range was 0.5 to 1.6, and it predicted the changes between one laboratory's films no better than assuming none. In–Zn and In–Ga–Zn oxides read 0.45 to 0.75, and no oxide of Hf or Zr could be checked. Other temperatures are nearly unchecked, and the cold values can be much lower still, as Si₃N₄'s was at 100 K.", "numerical_tests": "In tests on three to fourteen oxide cells each, other k-points, a higher cutoff or HSE06 moved the value at 300 K by under 2%. Twice the atoms moved Al₂O₃'s by 2%, and SiO₂'s by −1 ± 8%. VASP's force constants, with our own sum, agreed within 3% in two cells.", "cautions": ["Some of these results are doubtful; see the notes after them."], "at_300_k_w_per_m_k": 0.802, "its_standard_error_over_the_cells": 0.006, "by_cell_at_300_k_w_per_m_k": {"1": 0.816, "2": 0.823, "3": 0.797, "4": 0.805, "5": 0.789, "6": 0.781}, "thermal_diffusivity_at_300_k_mm2_per_s": 0.314, "by_temperature_w_per_m_k": {"100 K": 0.434, "150 K": 0.58, "200 K": 0.682, "250 K": 0.753, "300 K": 0.802, "400 K": 0.861, "500 K": 0.893, "600 K": 0.912}, "notes_on_the_results": {"cautions": ["In cells 3 and 5, the Bragg reflections are near or over our limit for a glass, so there may be some crystalline order."]}}, "minimum_thermal_conductivity": {"method": "Cahill and Pohl's formula, for comparison, with the speeds of sound from Voigt's averages of VASP's r²SCAN+rVV10 elastic constants. For those a learned potential proposed how the ions follow a strain.", "known_error": "For about 75 oxides and nitrides, the value at 300 K was a median 1.0 times the measured one, and 0.7 to 1.6 for eight in ten. Such cells' Young's moduli average about a fifth under the measured ones, so the speeds are probably a tenth low.", "longitudinal_and_transverse_speeds_km_per_s": [5.38, 2.73], "at_300_k_w_per_m_k": 0.98, "at_high_temperature_w_per_m_k": 1.1}, "thermodynamics": {"method": "Our harmonic sums over the same r²SCAN+rVV10 modes of our DFT code, at constant volume.", "known_error": "They weren't checked against measurements. They leave out anharmonicity, expansion, the glass transition and the configurational entropy.", "heat_capacity_j_per_g_k": {"100 K": 0.179, "150 K": 0.268, "200 K": 0.337, "250 K": 0.387, "300 K": 0.423, "400 K": 0.468, "500 K": 0.493, "600 K": 0.508}, "vibrational_entropy_at_300_k_j_per_k_and_mole_of_atoms": 20.7, "zero_point_energy_mev_per_atom": 64.4}, "vibrations": {"method": "Our sums over the same harmonic r²SCAN+rVV10 modes and Allen–Feldman diffusivities of our DFT code, with the cells pooled. A participation ratio is 1 where all atoms share a mode's energy equally.", "known_error": "They weren't checked against measurements. In four cells of various glasses, VASP's wavenumbers agreed within about 5 cm⁻¹ (root mean square). So small a cell describes the lowest band poorly, and overstates a localised mode's participation ratio.", "columns": ["per cent of the modes", "their mean diffusivity in mm²/s", "per cent of the conductivity at 300 K", "their mean participation ratio at Γ", "per cent of the infrared intensity at Γ, by the Born charges of every cell"], "by_wavenumber_per_cm": {"0 to 50": [1.5, 0.977, 6.1, 0.17, 0.3], "50 to 100": [8.1, 0.497, 16.3, 0.26, 1.3], "100 to 150": [11.0, 0.412, 18.1, 0.3, 2.1], "150 to 200": [9.6, 0.366, 13.6, 0.36, 3.7], "200 to 250": [8.3, 0.288, 8.9, 0.36, 5.7], "250 to 300": [7.3, 0.224, 5.9, 0.35, 7.2], "300 to 350": [7.3, 0.216, 5.3, 0.32, 9.9], "350 to 400": [7.4, 0.233, 5.4, 0.31, 12.7], "400 to 450": [7.1, 0.254, 5.3, 0.3, 18.0], "450 to 500": [6.5, 0.258, 4.6, 0.28, 12.5], "500 to 550": [7.0, 0.233, 4.1, 0.28, 9.8], "550 to 600": [6.1, 0.218, 3.0, 0.25, 7.0], "600 to 650": [5.5, 0.187, 2.1, 0.2, 4.0], "650 to 700": [4.3, 0.135, 1.1, 0.14, 3.1], "700 to 750": [1.9, 0.068, 0.2, 0.07, 1.6], "750 to 800": [0.9, 0.026, 0.0, 0.03, 0.8], "800 to 850": [0.2, 0.005, 0.0, 0.01, 0.2], "850 to 900": [0.1, 0.004, 0.0, 0.01, 0.1]}}, "dielectric_response": {"method": "Perturbation theory in r²SCAN+rVV10 by our DFT code, on a shifted 2×2×2 mesh, with the ions' part from the harmonic modes at Γ. One soft mode can dominate that part in a cell, so these are medians over every cell.", "known_error": "These weren't themselves checked against measurements. In 356 oxide cells both constants were a median 2% above those of a method in VASP, whose static constant erred by about 25% against measured oxides. That one was 1.6 to 1.8 times too high for five of nine films with much La or Zr, and only 0.4 to 0.6 of the four highest measured constants, those of Nb₂O₅, SrTa₂O₆, LaLuO₃ and a bismuth borate.", "electronic_dielectric_constant": 4.06, "static_dielectric_constant": 15.0, "mean_born_charges_e": {"Ga": 2.92, "In": 3.2, "Mg": 2.09, "O": -2.08}}, "notes_on_the_results": {"remarks": ["1 of the 6 melts showed Bragg peaks at first, and ended amorphous only when cooled again, faster."]}, "run_times": ["r²SCAN+rVV10 relaxation, perturbation theory with a field and Allen–Feldman sums in our DFT code, 6 runs (99 to 101 atoms): 540 to 794 s each on 16 vCPUs (AMD EPYC)."]}